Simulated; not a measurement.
{"formula": "GdTeCl", "space_group": "P4/nmm", "property": "relaxed structure and formation energy", "method": {"name": "r²SCAN+rVV10", "program": "dft"}, "notes": ["A learned potential took the relaxation's first steps, and DFT finished it. No distortion of lower symmetry was looked for, except any that an order of spins or orbitals brings, so the crystal may be unstable against one.", "The values with spin–orbit coupling rest on a further run, with no atom moved and the spins started along c. All the others leave it out.", "The hull is built from a list of measured and predicted phases of these elements, in the same method. Most of those were relaxed by a learned potential and then loosely by DFT, which in a few left the potential's cell as it was.", "Its gap is called direct or indirect in the zone of the magnetic cell, which is twice as large as the crystal's primitive cell and folds its bands.", "With spin–orbit coupling a gap in r²SCAN+rVV10 is usually too narrow, so it needn't be nearer the real one than the gap without.", "r²SCAN+rVV10 can choose the wrong magnetic order, or give one to a crystal that really has none."], "caution": "Some of these results are doubtful; see the notes after them.", "structure": {"origin_choice": 2, "cell": {"a": 4.376, "c": 8.044}, "sites": [["Gd", "2c", 0.25, 0.25, 0.2386], ["Te", "2c", 0.25, 0.25, 0.635], ["Cl", "2a", 0.75, 0.25, 0]], "relaxed_in": "r²SCAN+rVV10", "before_relaxation": {"source": "a calculated one from the Alexandria database", "space_group": "P4/nmm", "origin_choice": 2, "cell": {"a": 4.409, "c": 8.116}, "sites": [["Gd", "2c", 0.25, 0.25, 0.2383], ["Te", "2c", 0.25, 0.25, 0.633], ["Cl", "2a", 0.75, 0.25, 0]]}}, "values": {"formation_energy_eV_per_atom": -2.114, "energy_above_hull_meV_per_atom": 0, "cohesive_energy_eV_per_atom": 4.82, "band_gap_eV": 0.88, "gap_is_direct": true, "least_direct_gap_eV": 0.88, "density_g_per_cm3": 6.91, "volume_Å3_per_atom": 25.68, "magnetic_order": "antiferromagnetic", "kind_of_order_is_decided_in_this_method": true, "net_moment_μB_per_formula_unit": 0.0, "formation_energy_with_spin_orbit_eV_per_atom": -2.108, "band_gap_with_spin_orbit_eV": 0.61, "dimensions_of_bonding": 3, "is_polar": false, "nearest_neighbours_Å": {"Gd–Cl": 2.91, "Gd–Te": 3.19}, "neighbours": {"Gd": "4 Cl at 2.91 Å and 5 Te (1 at 3.19 and 4 at 3.26 Å)", "Te": "5 Gd (1 at 3.19 and 4 at 3.26 Å)", "Cl": "4 Gd at 2.91 Å"}, "lowest_mixture_of_other_formulas": [{"formula": "Gd2Te3", "space_group": "Pnma", "share_of_atoms": 0.556, "formation_energy_eV_per_atom": -1.648, "structure_is_from": "the Materials Project"}, {"formula": "GdCl3", "space_group": "P6_3/m", "share_of_atoms": 0.444, "formation_energy_eV_per_atom": -2.69, "structure_is_from": "the Materials Project"}], "energy_above_that_mixture_meV_per_atom": -3}, "notes_on_the_results": {"notes": ["Through its 5 Te and 4 Cl, Gd shares faces with 4 Gd, edges with 8 Gd, and corners with 4 Gd.", "The formation energy is relative to ferromagnetic hcp Gd, trigonal Te and Cl₂ molecules.", "Another structure of this formula, one built by analogy with a form of LaTeCl, in space group Pnma, lies 3 meV per atom above the crystal, which counts as a tie, and has nearly the same volume.", "The relaxed crystal is itself among the listed phases, one built by analogy with a form of NdTeCl.", "At its size, the gap in r²SCAN+rVV10 is typically 20 to 40% too narrow, by our tests, and can be under half the real one."], "on_the_method": {"known_error": "On compounds with a large volume per atom in our tests, it missed measured formation enthalpies by 0.06 eV per atom and volumes by 1.7% on average. Its competing phases and elements may have used any of our builds. Put on one zero, their energies agreed within 0.13 meV per atom in nine of ten, but about one magnetic run in fifty ended in another state."}}, "run_times": {"relaxation_and_ground_state": ["The learned potential PET-OMat, first guess at the structure, which DFT may not use (6 atoms): 10 s on 4 vCPUs (AMD EPYC).", "r²SCAN+rVV10 single point, 8 runs (spin-polarised): from 6 s (6 atoms, 128 k-points, light settings) to 20 s (6 atoms, 288 k-points) on 4 vCPUs (Intel Xeon), summing to 97 s.", "r²SCAN+rVV10 single point, 3 runs (12 atoms, spin-polarised): from 10 s (64 k-points, light settings) to 19 s (144 k-points) on 16 vCPUs (Intel Xeon), summing to 42 s.", "r²SCAN+rVV10 relaxation (6 atoms, 128 k-points, spin-polarised, 5 steps): 27 s on 4 vCPUs (Intel Xeon).", "r²SCAN+rVV10 single point with band energies, 5 runs (12 atoms, spin-polarised): from 8 s (54 k-points, bands at 11 k-points) to 32 s (144 k-points, bands at 138 k-points) on 16 vCPUs (Intel Xeon), summing to 89 s.", "r²SCAN+rVV10+SOC single point with band energies, 2 runs (12 atoms, 54 k-points): 65 s (bands at 11 k-points) and 71 s (with a search for the band edges over many further k-points) on 16 vCPUs (Intel Xeon).", "Together these used 80 vCPU-minutes."]}}